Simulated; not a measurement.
{"formula": "FeMoN2", "space_group": "P6_3/mmc", "property": "surface energy and work function", "of": {"face": "(1 0 -1 4)", "termination": "N, with FeMo at 0.31 Å beneath it as cut"}, "method": {"name": "r²SCAN on a slab", "program": "dft", "known_error": "In our r²SCAN tests on four faces of Fe and Ni, work functions were 0.25 to 1.0 eV too low, and Fe's mean surface energy matched measurement; other magnets' are untested."}, "notes": ["The slab was started in the crystal's magnetic order, and no other was tried at the face.", "The surface stress is rough: in our test on one face of a metal, it went from 0.8 to 1.9 N/m with the mesh and the thickness.", "The moments are sizes, for each element's outermost atoms, however deep those lie. Each is within a sphere whose radius is about 0.4 of its atom's shortest bond, so a change in that bond at the face changes the value by that alone.", "The slab is bare and stoichiometric. A learned potential (PET-OMat) chose its cut and starting positions, from which r²SCAN relaxed it. A reconstruction may have been missed, and no other thickness was tried.", "The remaining notes are on the crystal's structure and ground state.", "r²SCAN can give a metal moments that are too large, or that the real one lacks, and can choose the wrong order."], "caution": "The crystal's structure or ground state is in some doubt; see the notes after the results.", "structure": {"cell": {"a": 2.865, "c": 10.928}, "sites": [["Fe", "2a", 0, 0, 0], ["Mo", "2b", 0, 0, 0.25], ["N", "4f", "1/3", "2/3", 0.1303]], "relaxed_in": "r²SCAN", "starting_structure": "a calculated one from the Open Quantum Materials Database", "slab": {"atoms": 48, "thickness_A": 11.0, "surface_cell": {"a": 2.87, "b": 14.76, "gamma": 90.0}}}, "values": {"surface_energy_J_per_m2": 2.22, "work_function_eV": 4.2, "tensile_surface_stress_averaged_over_directions_N_per_m": 1.1, "outer_atoms_move_out_from_slab_middle_A": {"N": {"least": -0.07, "greatest": 0.07}}, "moment_within_spheres_of_topmost_atoms_μB": {"Fe": 2.86}, "their_moment_within_spheres_in_the_crystal_μB": {"Fe": 3.35}}, "ground_state": {"method": "r²SCAN", "program": "dft", "energy_above_hull_meV_per_atom": 0, "magnetic_order": "antiferromagnetic"}, "notes_on_the_results": {"notes": ["The cut breaks 14.2 Fe–N (2.18 Å), 14.2 Mo–N (2.11 Å), 9.5 Fe–Fe (2.87 Å), 9.5 Fe–Mo (2.73 Å) and 9.5 Mo–Mo (2.87 Å) bonds per nm², for the two new faces together.", "The remaining notes are on the crystal's structure and ground state.", "The Fe ions lie on a symmetry axis and, by a rough count from the net moment, may have their d level partly filled, and no run started from a Jahn–Teller distortion that alternates from ion to ion. So r²SCAN could have missed a gap that needs such a distortion, or an order of the orbitals or charges."]}, "run_times": {"this_property": ["The learned potential PET-OMat, first guess at the structure, which DFT may not use (8 atoms): 11 s on 4 vCPUs (AMD EPYC).", "The learned potential PET-OMat, screening and relaxations of candidate slabs, 4 runs (at most 96 atoms): from 27 s (1 face) to 4.3 min (14 faces) on 16 vCPUs (AMD EPYC), summing to 7.5 min.", "r²SCAN relaxation in a fixed cell, 3 runs (spin-polarised, cell with vacuum): from 29 s (16 atoms, 104 k-points, 9 steps) to 4.6 min (48 atoms, 39 k-points, 7 steps) on 16 vCPUs, summing to 7.1 min.", "r²SCAN single point, 6 runs (spin-polarised): from 41 s (16 atoms, 209 k-points, cell with vacuum) to 3.1 min (8 atoms, 2,736 k-points) on 16 vCPUs (Intel Xeon), summing to 12 min.", "Together these used 7.2 vCPU-hours.", "These runs were for 3 cuts of its faces together."]}}